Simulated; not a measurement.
{"formula": "YAgAu", "space_group": "P4/nmm", "property": "electric field gradients and quadrupole couplings", "method": {"name": "r²SCAN", "program": "dft", "known_error": "These runs use's own PAW data, which differ from the ground state's."}, "notes": ["The gradients are for atoms at rest. Vzz is the tensor's principal value of largest size. A coupling is the size of eQVzz/h, for the isotope's tabulated quadrupole moment Q (Stone, IAEA, INDC(NDS)-0833, 2021).", "Spin–orbit coupling is left out, which can move the gradients at and beside Au. In our tests it moved some heavy elements' by next to nothing, and Bi's in Bi₂Se₃ by over half."], "caution": "Some of these results are doubtful; see the notes after them.", "values": {"sites": {"Y": {"Vzz_1e21_V_per_m2": 0.61, "asymmetry": 0.0}, "Ag": {"Vzz_1e21_V_per_m2": -0.75, "asymmetry": 0.0}, "Au": {"Vzz_1e21_V_per_m2": -15.2, "asymmetry": 0.0, "Vzz_axis": "along c (along its bonds to Ag and Y)", "isotope": "197Au", "quadrupole_coupling_size_MHz": 201, "highest_NQR_line_MHz": 100}}}, "structure": {"origin_choice": 2, "cell": {"a": 3.739, "c": 9.083}, "sites": [["Y", "2c", 0.25, 0.25, 0.2399], ["Ag", "2c", 0.25, 0.25, 0.5742], ["Au", "2c", 0.25, 0.25, 0.908]], "relaxed_in": "r²SCAN", "starting_structure": "a calculated one from the Open Quantum Materials Database"}, "ground_state": {"method": "r²SCAN", "program": "dft", "energy_above_hull_meV_per_atom": 6, "magnetic_order": "none"}, "notes_on_the_results": {"notes": ["By Löwdin's projections in the DFT code, Au's d orbitals hold 9.61 electrons, and dxy + dx²−y² − (dxz + dyz)/2 − dz² is +0.02, with z along the axis of Vzz. These counts move charge from anions to cations, so they compare only between sites with like neighbours, and to about 0.03 electron. A positive imbalance makes Vzz more positive, but uneven p orbitals, which aren't counted, often outweigh it.", "The gradient at Au is less sure than the known error says. Those of linear gold(I) were 11 to 38% too small, and those of square-planar gold(III) up to 1.9 mm/s off, most of all where the measured one is near zero.", "At Y and Ag, a coarser mesh of k-points may change the gradient by up to a quarter, or by 0.04 × 10²¹ V/m² where it is small.", "The remaining notes are on the crystal's structure and ground state.", "The crystal lies 6 meV per atom above another structure of this formula, one from OQMD in space group Cmcm."]}, "run_times": {"this_property": ["r²SCAN single point with electric field gradients (6 atoms, 3,072 k-points): 52 s on 4 vCPUs (Intel Xeon).", "r²SCAN single point with electric field gradients on a coarser k-mesh as a check (6 atoms, 1,440 k-points): 44 s on 4 vCPUs (Intel Xeon).", "r²SCAN single point (6 atoms, 726 k-points): 27 s on 4 vCPUs (Intel Xeon).", "Together these used 8.2 vCPU-minutes."]}}